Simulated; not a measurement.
{"subject": "A step of wet etching: the Si–O bond of Si(OH)₃–OAl(OH)₂(H₂O), attacked in water by H₃O⁺ (hydrolysis), with 3 further water molecules", "context": "The cluster is a free molecule that stands for one site of a silicate of Al, with no lattice to hold it. A metal starts with at most four neighbours here, fewer than it has in many solids, and so may react far more easily than its film. Its levels include its uptake of water, which is taken to be fast, so they aren't like for like with a nonmetal's. It can take up only the case's own few waters, which it shares with any second metal, so it may still have too few. The etchant is met in acid baths. Clusters and etchants are crossed systematically, so this needn't be a workable etch, and one step's rate isn't a film's etch rate.", "cluster_smiles": "[OH][Al]([OH])(<-[OH2])[O:2][Si:1](O)(O)O", "etchant_smiles": "[OH3+:3]", "numbered_atoms": "1 is the centre, 2 leaves it, and 3 or an atom like it attacks. Protons on N, O, S and halogens are free to move, so the names are of the starting forms.", "total_charge": 1, "method": {"search": "A learned potential (OrbMol-v2), with a correction for the solvent that we fitted to DFT, searched at random for the complexes, intermediates and saddles, with protons passing directly or by way of the other molecules. It kept only paths on which the named etchant breaks the named bond, though a water may bind the centre too, and which leave the cluster's other bonds whole. So an attack by another of the molecules, on another bond or on a capping group may be faster. It also left out structures with a further bridge to a metal, which can be much lower. Most of that search ran on a quicker network that we taught to copy the potential, which then refined the lowest. A second search tried more of the waters on each metal, and other ways of sharing them and their protons, at the minima and saddles of the likelier paths, and a third did so again at those that then seemed to decide the barrier. DFT converged those that seemed clearly lower, and ωB97M-V chose among them. B3LYP-D4 binds each of a metal's ligands about 10 kJ/mol more weakly than ωB97M-V. That, and its liking for H₃O⁺, were then allowed for in choosing those forms, the paths and the side wells. All structures are closed shells, so no path by way of radicals, or of the solid's own electrons and holes, was searched.", "structures_and_vibrations": "B3LYP-D4 in PySCF, in a C-PCM continuum of water with SMD's radii (but at least 2 Å for metals), then converged the lowest candidates, followed each saddle downhill to both its ends by relaxations in short steps, and gave the vibrations, by differences of its forces. Its basis is def2-SVP on H to F, and def2-TZVP on heavier atoms without the main groups' f functions, with diffuse functions on N, chalcogens and halogens. Every structure, vibration and energy here is from DFT or beyond. ", "energies": "Final energies are single points by PySCF, in the def2-TZVPD basis with density fitting, in SMD's continuum of water at 25 °C, with SMD18's radii for Br and I and at least 2 Å for each metal. Elements past Kr have def2's scalar-relativistic core potentials, and there is no other relativity, no spin–orbit coupling and no counterpoise correction. The second continuum is C-PCM, with 1.2 times the van der Waals radii (1.32 Å for H, and at least 2.4 Å for metals) and no surface tensions. The values in a vacuum are on the same structures. There most ions with two or more negative charges don't bind their last electrons, which only the basis holds in. CCSD(T) is a composite estimate of its basis limit in a vacuum, with ωB97M-V's solvation energy added: Hartree–Fock in quadruple zeta, MP2's correlation extrapolated from triple and quadruple zeta (both by PySCF), and Psi4's DLPNO-CCSD(T) less its local MP2 in triple zeta, with its normal cut-offs, but for a tight one on pairs and looser ones on triples. The bases are jun-cc-pV(n+d)Z for H, B to F and Al to Cl, cc-pwCVnZ for the d block, and aug-cc-pwCVnZ less its highest diffuse shell for the heavier p block, with core potentials from Cu on. The d block's outer cores and the heavier p block's d shells are correlated, and other cores are frozen. On 14 small reactions of ours, the local approximation was 0.014 eV (0.6% of their mean size) from canonical CCSD(T) on average, and at most 0.04 eV (3%), and bound every complex a little too weakly.", "charges_and_bond_orders": "Charges, Wiberg's bond orders (both in intrinsic atomic orbitals) and frontier levels are ωB97M-V's in SMD. Atoms are numbered by their lines in that point's own structure, and angles are in degrees.", "free_energies": "A free energy adds to each method's energy the zero-point and thermal terms of a rigid rotor and harmonic oscillator, with Grimme's free-rotor entropy for soft modes, at 1 mol/L. Each state is the lowest arrangement that was found for it, with no symmetry number or entropy of conformers, so values are for one bond. Changes of conformer and of hydrogen bonds, the moves of protons away from an intermediate's centre or within the reactants' and products' complexes, and a metal's uptake of water are all taken to be fast.", "barriers_and_rates": "The barrier is the largest rise in free energy along the path, from the separate reactants, their complex, or any intermediate that is reached before that rise's top. B3LYP-D4, with estimated thermal terms, judges which minima off the path are so reached. But where such a minimum seemed deep enough to raise the barrier, and its way in lay within about 30 kJ/mol of that top, ωB97M-V at 25 °C settles it for all methods. Every method's barrier is along the path that is lowest by ωB97M-V, which needn't be its own lowest. Rates are Eyring's, with no tunnelling or recrossing. The continuum is that of pure water at 25 °C at every temperature, which is a rough stand-in for a hot or concentrated bath, and its own entropy is counted in the energy. Bringing molecules together costs a gas's entropy here, so a barrier from the separate reactants probably grows too fast with temperature, by roughly 15 kJ/mol in 100 K, and these rates give no reliable activation energy."}, "known_errors": "These calculations missed their check against measurements, in every method. On 31 measured rates of molecules in water, ωB97M-V's barriers are 13 kJ/mol (17%) off on average, which is over a hundredfold in rate. It orders 49 of 53 clearly different pairs of molecules' rates rightly, but its differences are about as far off as the measured ones are large. Against 19 etch rates of Si, Ge and their compounds, each taken as one site's barrier, it's 27 kJ/mol (30%) off, and orders only 16 of 21 clear pairs rightly, so it doesn't predict selectivities. Its 22 activation energies are 30 kJ/mol (51%) too low on average. No molecule tested an oxidation, fluoride's attack on Si, or any bond of Si or Ge but Si–O, and nothing tested HfO₂, ZrO₂, a low-k film or any III–V compound but AlN. For Si–O bonds, ωB97M-V's barriers are 13 kJ/mol (19%) too high on average for four methylsiloxanes with H₃O⁺ and OH⁻, but 30 (30%) too low against six etch rates of silica. Water's own path also runs in such a bath, so a barrier above water's doesn't mean that this etchant slows the step. In our own tests, three new searches in place of the one, with an earlier and less thorough way of following them up, moved 102 barriers by 4 kJ/mol (6%) on average, 13 of them by over 10, and by at most 26. Converging and vibrating the structures again in a triple-zeta basis on every atom moved 21 smaller cases' barriers by 1.2 kJ/mol (1.4%) on average, and by at most 4. The forces leave out the grid's response. Adding it, on a finer grid, moved 34 structures' free energies by 0.3 kJ/mol on average (0.4% of a typical barrier), and by at most 3.", "separate_reactants": {"about": "The zero of every level is the cluster alone at 1 mol/L, and the etchant together with its waters at 1 mol/L, each in the continuum. Its metal has taken up no more water there, so the other levels include any that it then binds.", "cluster": {"centre": "Si6", "centre's_charge": 1.95, "centre's_neighbours": [{"atoms": "Si6–O5", "group": "O(Al), which leaves", "length_ang": 1.6, "bond_order": 0.81, "charge": -1.08, "hydrogen_bonds_accepted": 0}, {"atoms": "Si6–O7", "group": "OH", "length_ang": 1.637, "bond_order": 0.75, "charge": -0.91, "hydrogen_bonds_accepted": 0, "angle_from_the_leaving_atom": 115}, {"atoms": "Si6–O8", "group": "OH", "length_ang": 1.662, "bond_order": 0.68, "charge": -0.89, "hydrogen_bonds_accepted": 1, "angle_from_the_leaving_atom": 104}, {"atoms": "Si6–O9", "group": "OH", "length_ang": 1.637, "bond_order": 0.75, "charge": -0.91, "hydrogen_bonds_accepted": 0, "angle_from_the_leaving_atom": 114}], "highest_filled_eV": -10.998, "lowest_empty_eV": 0.437}, "etchant_with_its_waters": {"molecules": "H₃O⁺ + 3 H₂O", "highest_filled_eV": -12.24, "imaginary_modes_counted_as_real_per_cm": ["30i"]}}, "mechanism": "associative: the centre takes a new group, and the bond breaks afterwards", "lowest_path_found": [{"point": "the reactants' complex", "molecules": "AlSiH₁₂O₉⁺ + 2 H₂O", "free_energy_at_25_C_kJ_per_mol": {"ωB97M-V": -28.0, "PBE0-D3(BJ)": -18.3, "r²SCAN-D4": -27.8, "LC-ωPBE-D3(BJ)": -21.7, "ωB97M-V in C-PCM": -42.0}, "energy_without_thermal_terms_by_ωB97M-V_kJ_per_mol": -107.7, "centre": "Si6", "centre's_charge": 1.94, "centre's_neighbours": [{"atoms": "Si6–O5", "group": "O(Al), which leaves", "length_ang": 1.581, "bond_order": 0.87, "charge": -1.07, "hydrogen_bonds_accepted": 0}, {"atoms": "Si6–O7", "group": "OH", "length_ang": 1.643, "bond_order": 0.75, "charge": -0.91, "hydrogen_bonds_accepted": 0, "angle_from_the_leaving_atom": 116}, {"atoms": "Si6–O8", "group": "OH", "length_ang": 1.651, "bond_order": 0.7, "charge": -0.89, "hydrogen_bonds_accepted": 1, "angle_from_the_leaving_atom": 109}, {"atoms": "Si6–O9", "group": "OH", "length_ang": 1.659, "bond_order": 0.68, "charge": -0.89, "hydrogen_bonds_accepted": 1, "angle_from_the_leaving_atom": 106}], "imaginary_modes_counted_as_real_per_cm": ["10i"]}, {"point": "saddle 1", "what": "Between the two ends of its descents, Si6–O12 forms, H21 moves from O10 to O13 and H28 moves from O13 to O5.", "unstable_mode_per_cm": "126i", "that_mode_mostly_changes": ["Si6–O12"], "free_energy_at_25_C_kJ_per_mol": {"ωB97M-V": 44.8, "PBE0-D3(BJ)": 41.5, "r²SCAN-D4": 37.4, "LC-ωPBE-D3(BJ)": 46.9, "ωB97M-V in C-PCM": 39.3}, "energy_without_thermal_terms_by_ωB97M-V_kJ_per_mol": -23.7, "centre": "Si6", "centre's_charge": 1.92, "centre's_neighbours": [{"atoms": "Si6–O5", "group": "OH(Al), which leaves", "length_ang": 1.733, "bond_order": 0.55, "charge": -0.89, "hydrogen_bonds_accepted": 0}, {"atoms": "Si6–O7", "group": "OH", "length_ang": 1.652, "bond_order": 0.71, "charge": -0.88, "hydrogen_bonds_accepted": 1, "angle_from_the_leaving_atom": 95}, {"atoms": "Si6–O8", "group": "OH", "length_ang": 1.628, "bond_order": 0.78, "charge": -0.93, "hydrogen_bonds_accepted": 0, "angle_from_the_leaving_atom": 101}, {"atoms": "Si6–O9", "group": "OH", "length_ang": 1.643, "bond_order": 0.75, "charge": -0.91, "hydrogen_bonds_accepted": 0, "angle_from_the_leaving_atom": 100}, {"atoms": "Si6–O12", "group": "OH₂", "length_ang": 2.268, "bond_order": 0.21, "charge": -0.71, "hydrogen_bonds_accepted": 0, "angle_from_the_leaving_atom": 177}], "other_changing_bonds": [{"atoms": "O5–H28", "length_ang": 1.057, "bond_order": 0.59}, {"atoms": "O13–H28", "length_ang": 1.449, "bond_order": 0.23}], "other_imaginary_modes_counted_as_real_per_cm": ["32i"]}, {"point": "intermediate 1", "what": "an adduct", "molecules": "AlSiH₁₂O₉⁺ + 2 H₂O", "free_energy_at_25_C_kJ_per_mol": {"ωB97M-V": 33.0, "PBE0-D3(BJ)": 40.0, "r²SCAN-D4": 30.5, "LC-ωPBE-D3(BJ)": 38.7, "ωB97M-V in C-PCM": 26.4}, "energy_without_thermal_terms_by_ωB97M-V_kJ_per_mol": -47.8, "centre": "Si6", "centre's_charge": 1.9, "centre's_neighbours": [{"atoms": "Si6–O5", "group": "OH(Al), which leaves", "length_ang": 1.761, "bond_order": 0.52, "charge": -0.83, "hydrogen_bonds_accepted": 0}, {"atoms": "Si6–O7", "group": "OH", "length_ang": 1.63, "bond_order": 0.78, "charge": -0.94, "hydrogen_bonds_accepted": 0, "angle_from_the_leaving_atom": 98}, {"atoms": "Si6–O8", "group": "OH", "length_ang": 1.638, "bond_order": 0.77, "charge": -0.94, "hydrogen_bonds_accepted": 0, "angle_from_the_leaving_atom": 98}, {"atoms": "Si6–O9", "group": "OH₂", "length_ang": 2.132, "bond_order": 0.27, "charge": -0.69, "hydrogen_bonds_accepted": 0, "angle_from_the_leaving_atom": 177}, {"atoms": "Si6–O11", "group": "OH", "length_ang": 1.66, "bond_order": 0.7, "charge": -0.88, "hydrogen_bonds_accepted": 1, "angle_from_the_leaving_atom": 93}]}, {"point": "saddle 2", "what": "Between the two ends of its descents, H17 moves from O13 to O4.", "unstable_mode_per_cm": "296i", "that_mode_mostly_changes": ["O4–H17", "O13–H17"], "free_energy_at_25_C_kJ_per_mol": {"ωB97M-V": 41.6, "PBE0-D3(BJ)": 52.3, "r²SCAN-D4": 36.1, "LC-ωPBE-D3(BJ)": 45.2, "ωB97M-V in C-PCM": 36.1}, "energy_without_thermal_terms_by_ωB97M-V_kJ_per_mol": -48.9, "centre": "Si6", "centre's_charge": 1.89, "centre's_neighbours": [{"atoms": "Si6–O5", "group": "OH(Al), which leaves", "length_ang": 1.729, "bond_order": 0.56, "charge": -0.83, "hydrogen_bonds_accepted": 0}, {"atoms": "Si6–O7", "group": "OH", "length_ang": 1.66, "bond_order": 0.75, "charge": -0.9, "hydrogen_bonds_accepted": 0, "angle_from_the_leaving_atom": 123}, {"atoms": "Si6–O8", "group": "OH", "length_ang": 1.724, "bond_order": 0.61, "charge": -0.92, "hydrogen_bonds_accepted": 1, "angle_from_the_leaving_atom": 89}, {"atoms": "Si6–O9", "group": "OH", "length_ang": 1.678, "bond_order": 0.69, "charge": -0.9, "hydrogen_bonds_accepted": 1, "angle_from_the_leaving_atom": 115}, {"atoms": "Si6–O13", "group": "OH₂", "length_ang": 1.875, "bond_order": 0.43, "charge": -0.76, "hydrogen_bonds_accepted": 0, "angle_from_the_leaving_atom": 83}], "other_changing_bonds": [{"atoms": "O4–H17", "length_ang": 1.285, "bond_order": 0.34}, {"atoms": "O13–H17", "length_ang": 1.139, "bond_order": 0.49}]}, {"point": "intermediate 2", "what": "an adduct", "molecules": "AlSiH₁₄O₁₀⁺ + H₂O", "free_energy_at_25_C_kJ_per_mol": {"ωB97M-V": 15.9, "PBE0-D3(BJ)": 28.6, "r²SCAN-D4": 16.0, "LC-ωPBE-D3(BJ)": 20.3, "ωB97M-V in C-PCM": 12.2}, "energy_without_thermal_terms_by_ωB97M-V_kJ_per_mol": -83.2, "centre": "Si6", "centre's_charge": 1.88, "centre's_neighbours": [{"atoms": "Si6–O5", "group": "OH(Al), which leaves", "length_ang": 1.855, "bond_order": 0.43, "charge": -0.85, "hydrogen_bonds_accepted": 0}, {"atoms": "Si6–O7", "group": "OH", "length_ang": 1.729, "bond_order": 0.63, "charge": -0.95, "hydrogen_bonds_accepted": 0, "angle_from_the_leaving_atom": 177}, {"atoms": "Si6–O8", "group": "OH", "length_ang": 1.692, "bond_order": 0.66, "charge": -0.86, "hydrogen_bonds_accepted": 1, "angle_from_the_leaving_atom": 86}, {"atoms": "Si6–O9", "group": "OH", "length_ang": 1.675, "bond_order": 0.71, "charge": -0.92, "hydrogen_bonds_accepted": 0, "angle_from_the_leaving_atom": 85}, {"atoms": "Si6–O13", "group": "OH", "length_ang": 1.702, "bond_order": 0.62, "charge": -0.85, "hydrogen_bonds_accepted": 2, "angle_from_the_leaving_atom": 86}]}, {"point": "saddle 3", "what": "Between the two ends of its descents, Si6–O5 breaks.", "unstable_mode_per_cm": "69i", "that_mode_mostly_changes": ["O5–Si6"], "free_energy_at_25_C_kJ_per_mol": {"ωB97M-V": 33.4, "PBE0-D3(BJ)": 49.8, "r²SCAN-D4": 35.6, "LC-ωPBE-D3(BJ)": 43.3, "ωB97M-V in C-PCM": 28.5}, "energy_without_thermal_terms_by_ωB97M-V_kJ_per_mol": -57.1, "centre": "Si6", "centre's_charge": 1.93, "centre's_neighbours": [{"atoms": "Si6–O5", "group": "OH(Al), which leaves", "length_ang": 2.454, "bond_order": 0.17, "charge": -0.93, "hydrogen_bonds_accepted": 0}, {"atoms": "Si6–O7", "group": "OH", "length_ang": 1.637, "bond_order": 0.77, "charge": -0.9, "hydrogen_bonds_accepted": 0, "angle_from_the_leaving_atom": 79}, {"atoms": "Si6–O8", "group": "OH", "length_ang": 1.653, "bond_order": 0.7, "charge": -0.87, "hydrogen_bonds_accepted": 1, "angle_from_the_leaving_atom": 78}, {"atoms": "Si6–O9", "group": "OH", "length_ang": 1.672, "bond_order": 0.67, "charge": -0.85, "hydrogen_bonds_accepted": 2, "angle_from_the_leaving_atom": 77}, {"atoms": "Si6–O13", "group": "OH", "length_ang": 1.66, "bond_order": 0.71, "charge": -0.93, "hydrogen_bonds_accepted": 0, "angle_from_the_leaving_atom": 178}]}, {"point": "the products' complex", "molecules": "AlH₁₀O₆⁺ + SiH₄O₄ + H₂O", "free_energy_at_25_C_kJ_per_mol": {"ωB97M-V": 0.5, "PBE0-D3(BJ)": 7.0, "r²SCAN-D4": -5.3, "LC-ωPBE-D3(BJ)": 5.8, "ωB97M-V in C-PCM": -5.5}, "energy_without_thermal_terms_by_ωB97M-V_kJ_per_mol": -85.7, "centre": "Si6", "centre's_charge": 1.94, "centre's_neighbours": [{"atoms": "Si6–O5", "group": "OH(Al), which leaves", "length_ang": 3.46, "bond_order": 0, "charge": -0.89, "hydrogen_bonds_accepted": 2}, {"atoms": "Si6–O7", "group": "OH", "length_ang": 1.669, "bond_order": 0.67, "charge": -0.88, "hydrogen_bonds_accepted": 1}, {"atoms": "Si6–O8", "group": "OH", "length_ang": 1.634, "bond_order": 0.76, "charge": -0.91, "hydrogen_bonds_accepted": 0}, {"atoms": "Si6–O9", "group": "OH", "length_ang": 1.621, "bond_order": 0.79, "charge": -0.96, "hydrogen_bonds_accepted": 0}, {"atoms": "Si6–O13", "group": "OH", "length_ang": 1.626, "bond_order": 0.78, "charge": -0.95, "hydrogen_bonds_accepted": 0}]}], "barrier": {"at_25_C_kJ_per_mol": {"ωB97M-V": 72.8, "PBE0-D3(BJ)": 70.6, "r²SCAN-D4": 65.2, "LC-ωPBE-D3(BJ)": 68.5, "ωB97M-V in C-PCM": 81.3}, "range_over_the_methods_kJ_per_mol": 16.1, "that_range_as_percent_of_ωB97M-V's_barrier": 22, "by_ωB97M-V_it_runs": "from the reactants' complex to saddle 1", "its_parts_by_ωB97M-V_kJ_per_mol": {"energy_in_a_vacuum": 89.4, "the_continuum": -5.4, "zero_point_energy": -10.6, "thermal_enthalpy": -1.3, "minus_T_times_entropy": 0.8}, "the_same_rise_by_the_structures'_B3LYP-D4_kJ_per_mol": 65.9}, "rates": [{"celsius": 25, "barrier_by_ωB97M-V_kJ_per_mol": 72.8, "log10_of_the_rate_per_second_with_1_mol_per_L_of_etchant": {"ωB97M-V": 0.0, "PBE0-D3(BJ)": 0.4, "r²SCAN-D4": 1.4, "LC-ωPBE-D3(BJ)": 0.8, "ωB97M-V in C-PCM": -1.5}}, {"celsius": 80, "barrier_by_ωB97M-V_kJ_per_mol": 73.6, "log10_of_the_rate_per_second_with_1_mol_per_L_of_etchant": {"ωB97M-V": 2.0, "PBE0-D3(BJ)": 2.0, "r²SCAN-D4": 3.0, "LC-ωPBE-D3(BJ)": 2.6, "ωB97M-V in C-PCM": 0.7}}, {"celsius": 160, "barrier_by_ωB97M-V_kJ_per_mol": 76.8, "log10_of_the_rate_per_second_with_1_mol_per_L_of_etchant": {"ωB97M-V": 3.7, "PBE0-D3(BJ)": 2.6, "r²SCAN-D4": 4.4, "LC-ωPBE-D3(BJ)": 3.4, "ωB97M-V in C-PCM": 2.7}}], "another_path": {"mechanism": "associative: the centre takes a new group, and the bond breaks afterwards", "points": ["the reactants' complex", {"point": "saddle 4", "what": "Between the two ends of its descents, Si6–O13 forms and H17 moves from O13 to O4.", "unstable_mode_per_cm": "512i", "that_mode_mostly_changes": ["O4–H17", "O13–H17"], "free_energy_at_25_C_kJ_per_mol": {"ωB97M-V": 51.1, "PBE0-D3(BJ)": 60.0, "r²SCAN-D4": 43.4, "LC-ωPBE-D3(BJ)": 53.3, "ωB97M-V in C-PCM": 48.7}, "energy_without_thermal_terms_by_ωB97M-V_kJ_per_mol": -37.7, "centre": "Si6", "centre's_charge": 1.89, "centre's_neighbours": [{"atoms": "Si6–O5", "group": "OH(Al), which leaves", "length_ang": 1.721, "bond_order": 0.57, "charge": -0.85, "hydrogen_bonds_accepted": 0}, {"atoms": "Si6–O7", "group": "OH", "length_ang": 1.706, "bond_order": 0.63, "charge": -0.95, "hydrogen_bonds_accepted": 0, "angle_from_the_leaving_atom": 90}, {"atoms": "Si6–O8", "group": "OH", "length_ang": 1.668, "bond_order": 0.74, "charge": -0.9, "hydrogen_bonds_accepted": 0, "angle_from_the_leaving_atom": 127}, {"atoms": "Si6–O9", "group": "OH", "length_ang": 1.691, "bond_order": 0.66, "charge": -0.89, "hydrogen_bonds_accepted": 1, "angle_from_the_leaving_atom": 111}, {"atoms": "Si6–O13", "group": "OH₂", "length_ang": 1.893, "bond_order": 0.43, "charge": -0.78, "hydrogen_bonds_accepted": 0, "angle_from_the_leaving_atom": 83}], "other_changing_bonds": [{"atoms": "O4–H17", "length_ang": 1.23, "bond_order": 0.39}, {"atoms": "O13–H17", "length_ang": 1.178, "bond_order": 0.44}]}, "intermediate 2", "saddle 3", "the products' complex"], "barrier_at_25_C_kJ_per_mol": {"ωB97M-V": 79.1, "PBE0-D3(BJ)": 78.3, "r²SCAN-D4": 71.2, "LC-ωPBE-D3(BJ)": 75.0, "ωB97M-V in C-PCM": 90.7}}, "net_reaction": {"about": "That bond's reaction with the neutral reagent, between separate molecules in the continuum with no explicit water, each at 1 mol/L but for water, which is pure. Against eight measured equilibria, ωB97M-V's net reactions are 28 kJ/mol (109%) too favourable for the four in which HF replaces a borate's OH, and 6 (47%) off on average for the rest.", "smiles": "O + [OH][Al]([OH])(<-[OH2])[O][Si](O)(O)O >> O[Si](O)(O)O + [OH][Al]([OH])([OH])<-[OH2]", "free_energy_at_25_C_kJ_per_mol": {"ωB97M-V": 16.0, "PBE0-D3(BJ)": 18.4, "r²SCAN-D4": 17.6, "LC-ωPBE-D3(BJ)": 17.9, "CCSD(T)": 17.4, "ωB97M-V in C-PCM": 22.9}, "energy_without_thermal_terms_by_ωB97M-V_kJ_per_mol": 41.8}, "other_saddles_or_held_points": {"about": "These are the structures' own B3LYP-D4 energies, with no thermal terms, above the reactants' complex. None is on the paths above.", "list": [{"between": ["the products' complex", "intermediate 1"], "is_a_saddle": true, "energy_kJ_per_mol": 100.7, "changing_bonds_ang": ["O–H 1.23", "O–Si 1.99", "O–H 1.18"]}]}, "starts_in_the_search": 9546, "series": ["Si(OH)₃ bound to a metal through O, in which what changes is the group that leaves", "Si(OH)₃–OAl(OH)₂(H₂O) with each etchant"], "structures_ang": {"the separate cluster": ["O 0.134 1.216 2.750", "Al 0.740 0.417 1.334", "O 2.472 0.324 1.316", "O 0.028 -1.332 1.302", "O 0.112 0.955 -0.204", "Si -0.574 0.390 -1.535", "O 0.335 0.539 -2.889", "O -0.872 -1.205 -1.175", "O -1.940 1.174 -1.977", "H -0.822 1.285 2.871", "H 2.945 0.291 2.158", "H -0.344 -1.583 0.410", "H 0.518 -2.089 1.665", "H 1.223 0.153 -2.888", "H -1.303 -1.795 -1.811", "H -2.653 1.261 -1.327"], "the reactants' complex": ["O -2.871 -1.124 0.672", "Al -1.170 -0.565 0.576", "O -1.530 0.443 -1.076", "O -1.600 1.069 1.655", "O 0.563 -0.070 0.510", "Si 1.620 1.074 0.777", "O 2.956 0.651 1.633", "O 2.205 1.599 -0.675", "O 0.801 2.279 1.570", "O -0.737 -1.480 2.314", "O -0.725 -2.185 -0.412", "O 0.884 -1.954 -2.473", "O 0.577 0.762 -2.686", "H -3.419 -0.745 1.370", "H -2.328 0.194 -1.566", "H -2.387 1.571 1.390", "H 2.848 0.394 2.561", "H -0.855 1.715 1.734", "H 2.914 2.259 -0.708", "H 1.263 3.031 1.968", "H 0.186 -1.758 2.434", "H -1.292 -2.237 2.562", "H 1.244 1.185 -2.094", "H 1.807 -2.162 -2.257", "H -1.483 -2.714 -0.703", "H 0.869 -0.982 -2.648", "H -0.087 -2.121 -1.191", "H 0.545 1.291 -3.498", "H -0.797 0.581 -1.739"], "saddle 1": ["O -0.055 -1.626 -2.595", "Al -0.340 -1.511 -0.892", "O 0.048 -2.827 0.171", "O -2.069 -0.989 -0.722", "O 0.440 -0.076 -0.101", "Si 1.122 0.204 1.466", "O -0.108 1.169 1.999", "O 1.215 -1.320 2.032", "O 2.511 0.977 1.053", "O -0.471 0.792 -3.774", "O -2.582 0.915 0.840", "O 1.940 0.658 3.533", "O -0.066 1.996 -1.416", "H 0.701 -2.133 -2.923", "H 0.437 -3.644 -0.167", "H -2.349 -0.213 -0.082", "H -2.810 -1.284 -1.273", "H -0.019 1.541 2.889", "H 0.846 -2.025 1.433", "H 2.699 1.045 0.105", "H -0.238 1.642 -2.335", "H 0.206 0.983 -4.442", "H -0.274 -0.125 -3.452", "H -1.732 1.050 1.328", "H -3.244 0.701 1.516", "H 2.822 1.065 3.504", "H 2.048 -0.155 4.054", "H 0.230 0.813 -0.634", "H -0.908 2.377 -1.117"], "intermediate 1": ["O 1.722 -1.572 -1.082", "Al 0.183 -0.798 -1.453", "O -1.380 -1.450 -0.987", "O 0.248 0.833 -2.342", "O 0.304 0.206 0.182", "Si -0.601 0.508 1.662", "O -1.975 -0.261 1.238", "O 0.448 -0.176 2.718", "O -1.654 0.982 3.455", "O 0.040 -1.601 -3.277", "O -0.526 2.155 1.468", "O -0.236 3.030 -1.121", "O 2.371 -1.675 1.540", "H 2.093 -2.199 -1.716", "H -1.960 -1.891 -1.621", "H 0.074 1.729 -1.867", "H 0.076 0.931 -3.291", "H -1.907 -0.759 0.370", "H 1.163 -0.737 2.309", "H -1.417 0.381 4.181", "H 0.800 -1.520 -3.879", "H -2.622 0.925 3.372", "H 1.183 0.617 0.222", "H -0.239 -2.532 -3.319", "H -0.880 2.710 2.177", "H 0.499 3.661 -1.172", "H -0.328 2.804 -0.163", "H 2.360 -2.600 1.830", "H 2.160 -1.702 0.567"], "saddle 2": ["O 0.915 0.722 1.381", "Al -0.500 1.268 0.106", "O -0.360 3.130 0.715", "O 0.759 1.576 -1.198", "O -0.628 -0.609 -0.522", "Si 0.577 -1.819 -0.792", "O 0.422 -3.014 -1.934", "O -0.142 -2.759 0.463", "O 2.042 -1.541 -0.023", "O -1.851 1.820 -1.232", "O -0.558 -1.079 2.747", "O -1.783 0.873 1.296", "O 1.156 -0.621 -2.113", "H 1.652 0.222 0.974", "H 0.406 3.664 0.444", "H 1.578 2.018 -0.933", "H 1.048 0.456 -1.759", "H 0.693 -2.786 -2.834", "H 2.153 -2.057 0.790", "H -2.351 1.580 1.627", "H -2.728 1.404 -1.186", "H 0.060 -3.704 0.460", "H -1.593 1.838 -2.169", "H -0.447 -1.785 2.072", "H -1.228 -0.468 2.349", "H -0.506 3.309 1.660", "H 0.535 0.096 2.059", "H 2.072 -0.753 -2.406", "H -1.389 -0.981 -0.044"], "intermediate 2": ["O -0.649 -0.814 3.160", "Al -0.029 -0.417 1.538", "O -1.760 0.177 0.833", "O -0.336 -2.231 0.891", "O 0.735 -0.077 -0.164", "Si 0.253 -0.192 -1.951", "O -0.268 -0.242 -3.599", "O -0.038 -1.830 -1.645", "O 1.807 0.353 -2.257", "O 1.796 -0.952 2.103", "O 0.404 1.434 1.957", "O -0.241 3.068 0.010", "O -0.991 0.906 -1.572", "H -1.263 -0.181 3.554", "H -1.699 0.496 -0.110", "H -1.157 -2.665 1.170", "H -0.288 -2.268 -0.113", "H 0.248 -0.808 -4.191", "H 1.984 0.541 -3.190", "H -0.499 2.391 -0.656", "H 2.342 -1.473 1.490", "H -0.480 -2.304 -2.364", "H 1.853 -1.390 2.968", "H 0.189 2.122 1.250", "H 0.078 1.774 2.805", "H -2.499 -0.449 0.884", "H 0.512 3.539 -0.379", "H -1.583 1.101 -2.315", "H 1.580 0.391 -0.105"], "saddle 3": ["O 2.927 -0.217 -0.890", "Al 1.493 0.201 0.450", "O 2.729 0.710 1.643", "O 1.324 2.036 -0.218", "O 0.245 -0.215 -0.820", "Si -2.048 0.609 -1.109", "O -1.889 -0.314 -2.450", "O -1.186 2.017 -1.022", "O -2.128 -0.208 0.348", "O 0.040 0.590 1.751", "O 1.524 -1.686 1.030", "O -0.924 -2.663 1.019", "O -3.583 1.216 -1.287", "H 2.678 -0.174 -1.828", "H 3.771 0.256 -0.802", "H 0.395 2.192 -0.546", "H 1.540 2.749 0.404", "H -1.002 -0.654 -2.641", "H -2.996 -0.156 0.782", "H -1.416 -1.872 0.705", "H 0.159 0.271 2.659", "H -1.694 2.834 -1.145", "H -0.838 0.267 1.430", "H 0.625 -2.137 1.067", "H 1.968 -1.861 1.874", "H 3.461 0.101 1.802", "H -1.071 -3.342 0.343", "H -4.281 0.617 -1.591", "H 0.176 -1.168 -0.960"], "the products' complex": ["O 1.199 0.856 -1.263", "Al 0.019 1.112 0.266", "O -1.169 1.759 1.682", "O 0.935 -0.057 1.304", "O -1.245 -0.047 -0.367", "Si 0.865 -2.726 -0.953", "O 1.352 -1.672 -2.152", "O 1.117 -4.284 -1.378", "O 1.748 -2.309 0.341", "O 1.300 2.538 0.811", "O -2.937 -0.203 1.731", "O -0.733 2.627 -0.811", "O -0.742 -2.596 -0.738", "H 2.098 1.215 -1.187", "H -1.882 1.096 1.921", "H 0.548 -0.221 2.174", "H 2.024 -4.598 -1.508", "H 0.937 -1.757 -3.025", "H 1.476 -1.422 0.766", "H -1.634 2.924 -0.600", "H 1.791 2.394 1.636", "H 1.280 -0.057 -1.657", "H 1.041 3.474 0.785", "H -2.725 -0.951 2.310", "H -2.420 -0.358 0.897", "H -0.775 2.085 2.506", "H -0.684 2.553 -1.779", "H -1.024 -1.639 -0.586", "H -1.758 0.265 -1.125"], "saddle 4": ["O 1.452 -0.104 1.418", "Al 0.131 1.118 0.602", "O -1.120 2.361 -0.296", "O 1.261 1.389 -0.836", "O -0.667 -0.401 -0.359", "Si 0.060 -1.763 -1.119", "O -0.739 -2.806 -0.031", "O -0.504 -2.581 -2.460", "O 1.599 -2.059 -0.486", "O 1.002 2.655 1.496", "O -0.996 0.933 1.991", "O -2.912 -0.596 1.050", "O 0.776 -0.455 -2.285", "H 1.662 -0.907 0.874", "H -1.009 2.517 -1.249", "H 2.208 1.470 -0.650", "H 1.097 0.493 -1.662", "H -0.727 -3.737 -0.291", "H 2.350 -1.722 -0.998", "H -3.003 -1.420 1.551", "H 1.877 2.960 1.203", "H -0.281 -2.198 -3.320", "H 1.011 2.670 2.468", "H 1.209 -0.424 2.303", "H -1.298 1.745 2.418", "H -2.070 2.227 -0.141", "H -2.323 -0.005 1.602", "H 1.488 -0.727 -2.884", "H -1.533 -0.631 0.089"]}, "run_times": ["search by a learned potential (OrbMol-v2) plus a model of solvation (29 atoms): 788 s on 32 vCPUs (AMD EPYC).", "convergence of saddles, with the descents to their ends, by B3LYP-D4 in C-PCM water, in PySCF, 7 runs (29 atoms): 263 to 1,142 s each on 8 vCPUs (AMD EPYC, Intel Xeon).", "relaxation of the lowest candidates by B3LYP-D4 in C-PCM water, in PySCF, 9 runs (16 to 29 atoms): 174 to 726 s each on 8 vCPUs (AMD EPYC, Intel Xeon).", "search by a learned potential (OrbMol-v2) plus a model of solvation, 5 runs (13 to 29 atoms): 116 to 1,394 s each on 16 vCPUs (AMD EPYC, Intel Xeon).", "vibrations by B3LYP-D4 in C-PCM water, in PySCF, 10 runs (29 atoms): 564 to 1,020 s each on 32 vCPUs (AMD EPYC, Intel Xeon).", "def2-TZVPD single points in PySCF, in four functionals in SMD water, and in ωB97M-V also in C-PCM and a vacuum, 15 runs (29 atoms): 533 to 970 s each on 8 vCPUs (AMD EPYC, Intel Xeon).", "vibrations by B3LYP-D4 in C-PCM water, in PySCF (16 atoms): 237 s on 16 vCPUs (AMD EPYC).", "relaxation of the lowest candidates by B3LYP-D4 in C-PCM water, in PySCF, 4 runs (3 to 13 atoms): 17 to 145 s each on 4 vCPUs (AMD EPYC).", "vibrations by B3LYP-D4 in C-PCM water, in PySCF, 4 runs (3 to 13 atoms): 7 to 184 s each on 4 vCPUs (AMD EPYC, Intel Xeon).", "search by a learned potential (OrbMol-v2) plus a model of solvation, 3 runs (3 to 10 atoms): 10 to 229 s each on 4 vCPUs (AMD EPYC).", "def2-TZVPD single points in PySCF, in four functionals in SMD water, and in ωB97M-V also in C-PCM and a vacuum, 5 runs (3 to 16 atoms): 18 to 324 s each on 4 vCPUs (AMD EPYC, Intel Xeon)."]}